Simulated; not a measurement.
{"formula": "Na4ThW4O16", "space_group": "I4_1/a", "property": "refractive index and optical absorption", "method": {"name": "r²SCAN by independent particles, moved to HSE06's gap, without excitons, local fields, phonons or spin–orbit coupling", "program": "dft", "known_error": "In our tests on 54 crystals with direct gaps over 1.2 eV, it missed the refractive index measured below the gap by 3% on average, while Abbe numbers were about a quarter too high, and absorption near the edge was often only half the measured."}, "notes": ["If p, d or f levels of W form a band edge, spin–orbit coupling mixes them, which can brighten a weak or forbidden transition, though not one that parity forbids.", "The onsets share the error of HSE06's gap. In our tests on 35 oxides of early transition metals to which it gave over 4 eV, HSE06's gap was always wider than the measured one, mostly an edge of absorption, by 1.0 eV on average.", "The remaining notes are on the crystal's structure and ground state.", "In a wide-gap oxide of Ti, V, Nb, Ta, Mo or W, the gap in r²SCAN is typically 0 to 15% below the measured edge of absorption, by our tests."], "caution": "Some of these results are doubtful; see the notes after them.", "values": {"refractive_index_at_long_wavelengths": 1.82, "electronic_permittivity": 3.31, "refractive_index_at_589_nm": 1.85, "refractive_index_at_589_nm_by_polarisation": {"across c": 1.85, "along c": 1.84}, "birefringence_at_long_wavelengths": 0.009, "birefringence_at_589_nm": 0.009, "abbe_number": 38, "onset_of_direct_absorption_at_1_per_μm_eV": 6.31, "onset_above_band_gap_eV": 0.1, "onset_of_direct_absorption_at_10_per_μm_eV": 6.5, "direct_absorption_at_589_nm_per_μm": 0, "efficiency_of_an_ideal_solar_cell_0.5_μm_thick_by_direct_absorption_percent": 0.0}, "structure": {"origin_choice": 2, "cell": {"a": 11.504, "c": 11.752}, "sites": [["Na", "16f", 0.1199, 0.0317, 0.3447], ["Th", "4a", 0, 0.25, 0.125], ["W", "16f", 0.0913, 0.0677, 0.8675], ["O", "16f", 0.0402, 0.4099, 0.7964], ["O", "16f", 0.0604, 0.3634, 0.2875], ["O", "16f", 0.0867, 0.4281, 0.0585], ["O", "16f", 0.1815, 0.4556, 0.4816]], "relaxed_in": "r²SCAN", "starting_structure": "a measured one from the Crystallography Open Database"}, "ground_state": {"method": "r²SCAN", "program": "dft", "energy_above_hull_meV_per_atom": 0, "magnetic_order": "none"}, "notes_on_the_results": {"notes": ["Every transition is moved up by 1.11 eV, which makes the least direct gap 6.23 eV, as in HSE06. That is also its band gap, to within 0.02 eV.", "The transition across r²SCAN's least direct gap, at Γ, is forbidden or nearly so: its Kane energy 2|p|²/m is under 0.01 eV. The first transition at that point whose mean Kane energy is 1 eV or more lies 0.33 eV higher.", "The polarisations' onsets lie close together: their spread, from where one reaches 1 per μm to where all do, is 0.01 eV.", "Up to 13 eV, the mean ε₂, smoothed by 0.1 eV, has peaks of 6.9 at 6.9 eV and 4.7 at 9.8 eV.", "Spin–orbit coupling, which is left out, narrows the least direct gap by 0.06 eV, and may move the onsets by as much."]}, "run_times": {"this_property": ["HSE06 single point with band energies (50 atoms, 2×2×2 k-mesh, bands at 2 k-points): 53 s on 16 vCPUs (Intel Xeon).", "r²SCAN single point with independent-particle optics (50 atoms, 3×3×3 k-mesh, 424 bands, k·p interpolation between the k-points): 2.5 min on 16 vCPUs (Intel Xeon).", "r²SCAN single point with independent-particle optics (50 atoms, 3×3×3 k-mesh, 1 k-point for the optics, 163 empty bands): 53 s on 16 vCPUs (Intel Xeon).", "Together these used 69 vCPU-minutes."]}}